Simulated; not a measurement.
{"formula": "WMoCr4", "space_group": "F-43m", "property": "plasma frequency and Fermi velocity", "method": {"name": "r²SCAN", "program": "The DFT code and BoltzTraP2 26.3.1", "known_error": "In our tests on 28 metals, its plasma frequencies missed the measured ones by 13% in the median and were mostly too high, most of all in the magnets Fe and FeSn, at 1.7 and 2.6 times the measured."}, "notes": ["BoltzTraP2 interpolated the bands from 220 irreducible k-points. The sums over the Fermi surface are at 300 K, without spin–orbit coupling. The plasma frequency is Drude's, unscreened. All electrons are taken to have one mean free path λ, which isn't calculated. Correlations that make electrons heavier are left out.", "The remaining notes are on the crystal's structure and ground state.", "r²SCAN puts the magnetic metals Cr, Fe and Co too low in energy beside many of their compounds, so one that has been made can seem unstable, most of all where that element is among its competing phases."], "values": {"plasma_frequency_eV": 3.47, "rms_fermi_velocity_1e5_m_per_s": 2.18, "resistivity_times_mean_free_path_1e-16_ohm_m2": 10.0}, "structure": {"cell": {"a": 6.767}, "sites": [["W", "4a", 0, 0, 0], ["Mo", "4c", 0.25, 0.25, 0.25], ["Cr", "16e", 0.6251, 0.6251, 0.6251]], "relaxed_in": "r²SCAN", "starting_structure": "a calculated one from the Alexandria database"}, "ground_state": {"method": "r²SCAN", "program": "dft", "energy_above_hull_meV_per_atom": 289, "magnetic_order": "none"}, "notes_on_the_results": {"notes": ["On their own k-mesh, these sums have 1.26 states per eV and atom at the Fermi level."]}, "run_times": {"this_property": ["r²SCAN single point with band energies, 5 runs (6 atoms, 8×8×8 k-mesh): from 14 s (bands at 45 k-points) to 52 s (bands at 320 k-points) on 4 vCPUs (Intel Xeon), summing to 2.5 min.", "BoltzTraP2, band interpolation and Boltzmann transport, 3 runs (6 atoms, 6 bands): from 5 s (45 irreducible k-points) to 6 s (104 irreducible k-points) on 4 vCPUs (AMD EPYC), summing to 16 s.", "Together these used 11 vCPU-minutes."]}}